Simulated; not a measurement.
{"step": "(CH3)3CNH2* → (CH3)3CNH* + H*", "covered_by": "Br*, 6 in the cell, or 5.3 a nm²", "face": "Mo(110)", "about": "Part of a network of reactions for the thermal atomic layer deposition of Mo on itself. The slab was cut from the crystal at rev-vdW-DF2's lattice (a = 3.149 Å), and is 6.7 Å thick, with its lowest 50% of atoms held. In rev-vdW-DF2's tests of this slab with Cl, CO and an adatom, a finer k-mesh than the energies' moved an energy of adsorption by up to 0.03 eV (1.5%), a wider cell (where the site was the same) by 0.02 eV (0.8%), and more held layers by 0.02 eV (0.9%), where the percentages are of those energies' mean size. ", "method": "Plane-wave PAW DFT in our DFT code. rev-vdW-DF2 made the structures and vibrations, from starts that learned potentials proposed, and r²SCAN+rVV10, optB88-vdW and RPBE are single points on those structures. optB88-vdW is close kin to rev-vdW-DF2, so their agreement shows little. RPBE has no dispersion, so it binds large fragments too weakly, to the slab and to each other. A star marks what is adsorbed. Energies are electronic, with no zero-point energy unless they say so. PET-MAD ran with D3 dispersion. The slab is Mo64, with its lowest 32 atoms held, in a cell of 1.12 nm² by 25 Å, with a dipole correction. Its k-mesh is 2×2 shifted for structures and 3×3 for energies, which are extrapolated from a Gaussian smearing of 0.2 eV. Each energy had a search for lower electronic states. rev-vdW-DF2's also tested for a magnet, and the other methods have spin only where it found one. In a bond or a structure the slab's atoms are marked (s) and the layer's (l), and z is from the slab's highest atom under the layer alone. Atoms count as bonded within 1.22 times the sum of their covalent radii plus 0.1 Å, and hollows of different stacking aren't told apart. Wavenumbers are with the slab held still, so by the reduced mass the stretch of a bond to one of its atoms is too low, by up to about half where that atom is much the lighter. The layer is held still too, so the stretch of a heavy atom's bond to one of its light atoms can be several times too low. The layer's copies are spectators, and whatever the equation names is added to them. Every structure has that same count, which stay whole on the slab but are arranged anew, and its energy is taken against the layer alone, as its own search arranged it, which needn't be the lowest way. What is added can squeeze the spectators into the rest of a small cell, which can cost more than on a wide face at this coverage. Only a metal atom that is added, bare or in a complex, may bond to spectators, and not if one of its ligands is their like. Any other bond to one counts as another species, and so as another step. Whether such a layer would form, or last at a process's temperature, isn't tested here. Each reactant and product is at its lowest found, in a cell of its own with the whole layer.", "the_layer_alone_in_rev-vdW-DF2": {"copies_by_their_bonds": {"Br to 3 Mo": 6}}, "search": "The learned potential PET-MAD began 18 scans and 40 guesses with the bonds half made, tried tops in 112 further arrangements of the spectators, and refined the lowest. DFT tried 3 of its lowest paths, and a lower one may exist. Moves between sites, of the spectators too, are taken to be faster than the step.", "known_errors": ["Against 15 barriers of small molecules on Ru, Rh, Ir and NiAl, derived from measurements (three are those of functionals that match molecular beams, one of them RPBE), the mean absolute error was 0.41 eV (46% of the mean size) in rev-vdW-DF2, 0.50 (55%) in r²SCAN+rVV10, 0.35 (39%) in optB88-vdW and 0.16 (18%) in RPBE. On average rev-vdW-DF2 put the 7 from the gas 0.56 eV (77%) too low, the 5 splittings on the surface 0.29 eV (31%) too low and the 3 recombinations 0.28 eV (22%) too high. In rev-vdW-DF2, 29 differences between them of over 0.2 eV (0.87 on average) were 58% off, and 86% had the right sign. So rev-vdW-DF2 missed our pass mark (0.2 eV and 25%, with differences under 50% off and 85% right in sign). RPBE met it. Trends between faces are barely tested. No measured case had a halogen, a precursor or a large ligand, or was on Mo or a silicide.", "That check is of clean faces. Among spectators only two values were checked, water's binding among O on Ru and CO's barrier to burning among O on Rh (with 0.44 of a layer, against the measured 0.5), and the mean absolute error was 0.18 eV (20% of the mean size) in rev-vdW-DF2, 0.33 (37%) in r²SCAN+rVV10, 0.18 (21%) in optB88-vdW and 0.27 (30%) in RPBE. These are too few for a pass.", "A lower arrangement may exist. A fragment that is no step's reactant has seldom had such a start.", "Of 161 random states and tops on covered faces, a search twice as long from another seed found one lower by over 0.1 eV for 29 (18%), by 1.12 eV at most, and only a higher one for 25. It found one for 1 of the 2 that had none.", "In 14 random cases with no spin in the narrower cells, VASP's r²SCAN+rVV10 gave the saddles' heights over their two ends within 0.008 eV of this program's on average (1.0% of their mean size), and 0.04 eV at worst."], "outcome": "The top is a saddle that was converged on DFT's forces, with a negative curvature along its mode. DFT relaxations from its two sides gave the structures before and after it. Those could stop at 0.05 eV/Å, so either may be a shelf and no true minimum.", "top_above_the_reactants_eV": {"covered": {"rev-vdW-DF2": 1.06, "r²SCAN+rVV10": 1.13, "optB88-vdW": 1.14, "RPBE": 1.28, "range": "0.22 eV, 19% of their mean size (0.08 eV without RPBE)"}, "clean": {"rev-vdW-DF2": 0.67, "r²SCAN+rVV10": 0.68, "optB88-vdW": 0.75, "RPBE": 0.92}}, "top_above_the_free_molecule_eV": {"covered": {"rev-vdW-DF2": 0.11, "r²SCAN+rVV10": 0.02, "optB88-vdW": 0.06, "RPBE": 1.58, "range": "1.56 eV, 353% of their mean size (0.09 eV without RPBE)", "signs": "too near zero to tell"}, "clean": {"rev-vdW-DF2": -0.67, "r²SCAN+rVV10": -0.81, "optB88-vdW": -0.65, "RPBE": 0.56}}, "rise_of_the_top_from_the_clean_face_eV": {"rev-vdW-DF2": 0.77, "r²SCAN+rVV10": 0.83, "optB88-vdW": 0.72, "RPBE": 1.02, "range": "0.30 eV, 36% of their mean size (0.11 eV without RPBE)", "signs": "agree"}, "rates": {"about": "By transition-state theory, at kT/h over the highest in free energy of the top and the two sides, with no tunnelling, diffusion or count of equivalent paths. Where two fragments meet, a constant is per site, and is to be multiplied by both coverages. The adsorbate's atoms vibrate harmonically on a rigid slab, with imaginary modes and those under 50 cm⁻¹ raised to that, which understates the entropy of what is loosely bound. They leave out the layer's own vibrations and the entropy of its arrangements. The products apart have no energy here, so no rise to them is counted.", "°C": [200, 300, 400], "forward": {"rev-vdW-DF2_zero_point_change_to_the_top_eV": -0.24, "rev-vdW-DF2_prefactor_over_the_top_at_300_°C_per_s": "1.0e+13", "log10_rate_constant_per_s": {"rev-vdW-DF2": [4.2, 5.8, 7.0], "r²SCAN+rVV10": [3.5, 5.2, 6.5], "optB88-vdW": [3.4, 5.1, 6.4], "RPBE": [1.8, 3.8, 5.3], "range": [2.4, 2.0, 1.7], "range_without_RPBE": [0.8, 0.7, 0.6]}}, "from_the_gas": {"about": "Of an ideal gas that is trapped at every collision, and then either leaves or takes this step, on 15 sites a nm². It assumes a free way to where the path begins, which may be a ready hole in the layer, so the real chance may be orders of magnitude lower.", "collisions_per_site_and_s_at_10_Pa": [9400.0, 8600.0, 7900.0], "log10_chance_per_collision_if_the_way_in_is_free": {"rev-vdW-DF2": [-4.3, -4.3, -4.2], "r²SCAN+rVV10": [-3.5, -3.6, -3.6], "optB88-vdW": [-3.9, -3.9, -3.9], "RPBE": [-20.0, -17.2, -15.2], "range": [16.5, 13.6, 11.6], "range_without_RPBE": [0.8, 0.7, 0.6]}}}, "in_rev-vdW-DF2": {"apart": {"(CH3)3CNH2*": "N to 1 Mo", "H*": "H to 3 Mo"}, "along_the_path": {"before": {"eV_against_the_top_on_the_structures_mesh": -0.88, "parting_N14–H16_Å": 1.03, "bonded": "N to 1 Mo"}, "top": {"eV_against_the_top_on_the_structures_mesh": 0.0, "parting_N14–H16_Å": 1.48, "bonded": "N to 1 Mo; H to 2 Mo"}, "after": {"eV_against_the_top_on_the_structures_mesh": -1.31, "parting_N14–H16_Å": 2.91, "bonded": "N to 2 Mo; H to 3 Mo"}}, "at_the_top": {"bonds_to_the_slab_Å": {"N14–Mo(s)": [2.1], "H16–Mo(s)": [1.92, 2.15]}, "own_bonds_Å": {"C1–C5": 1.52, "C5–C6": 1.54, "C5–C10": 1.54, "C5–N14": 1.48}, "bader_charge_e": -0.34, "bader_charges_e": {"C1": -0.01, "C5": 0.35, "C6": 0.01, "C10": 0.02, "N14": -1.01}, "work_function_eV": {"the_layer_alone": 4.43, "with_it": 3.93}, "wavenumbers_cm-1": "1265i 70 86 98 116 143 194 217 245 289 325 366 401 448 509 571 751 757 886 891 919 928 996 1006 1152 1163 1189 1308 1335 1343 1370 1410 1416 1420 1427 1435 1448 1457 2889 2938 2942 2949 2995 2998 3007 3029 3042 3303", "to_the_nearest_spectators_Å": ["H15–Br(l) 2.68", "H12–Br(l) 2.69", "H8–Br(l) 2.81"], "structure_Å": "C1 0.00 0.00 3.10; H2 0.21 0.90 2.50; H3 0.35 -0.89 2.54; H4 0.60 0.06 4.02; C5 -1.49 -0.10 3.42; C6 -1.96 1.17 4.14; H7 -3.03 1.11 4.38; H8 -1.79 2.06 3.52; H9 -1.41 1.30 5.09; C10 -1.77 -1.31 4.33; H11 -1.21 -1.22 5.27; H12 -1.49 -2.25 3.84; H13 -2.85 -1.36 4.58; N14 -2.27 -0.31 2.18; H15 -3.24 -0.52 2.45; H16 -2.26 0.98 1.45; Mo(s) -2.23 -0.35 0.08; Mo(s) -3.09 2.18 -0.12; Br(l) -5.58 -1.77 2.06; Br(l) -0.08 -3.68 2.04; Br(l) -0.26 3.94 2.09"}}, "notes": ["In RPBE the reactant lies above the free molecule at this structure, so barriers and rates from that state mean little there."], "doubts": ["The barrier to getting through the layer from the gas has no estimate here, and may be what limits this step."], "run_times": ["a search for a fragment's layers with the learned potential PET-MAD (78 atoms): 1,186 s on 16 vCPUs (AMD EPYC).", "anneals by molecular dynamics, and relaxations with a learned potential, and not DFT (70 atoms): 137 s on one shared H100.", "relaxations with a learned potential, and not DFT (70 atoms): 1 s on one shared H100.", "rev-vdW-DF2 relaxation of a slab in our DFT code, 5 runs (70 atoms): 35 to 80 s each on 16 vCPUs (AMD EPYC, Intel Xeon).", "rev-vdW-DF2 single point on a slab in our DFT code, with a search for lower electronic states, 4 runs (70 to 86 atoms): 18 to 619 s each on 16 vCPUs (AMD EPYC, Intel Xeon).", "a search for a fragment's poses with the learned potential PET-MAD (80 atoms): 191 s on 16 vCPUs (AMD EPYC).", "a search for a step's saddles with the learned potential PET-MAD, 2 runs (80 to 86 atoms): 655 to 1,540 s each on 16 vCPUs (AMD EPYC).", "a search for a fragment's poses among spectators with the learned potential PET-MAD (86 atoms): 469 s on 16 vCPUs (Intel Xeon).", "rev-vdW-DF2 search for a saddle and its ends in our DFT code, with the learned potential PET-MAD choosing the steps (86 atoms): 1,250 s on 16 vCPUs (Intel Xeon).", "r²SCAN+rVV10 single point on a slab in our DFT code, with a search for lower electronic states, 2 runs (70 to 86 atoms): 139 to 188 s each on 16 vCPUs (AMD EPYC).", "optB88-vdW single point on a slab in our DFT code, with a search for lower electronic states, 2 runs (70 to 86 atoms): 65 to 105 s each on 16 vCPUs (Intel Xeon).", "RPBE single point on a slab in our DFT code, with a search for lower electronic states, 2 runs (70 to 86 atoms): 48 s each on 16 vCPUs (AMD EPYC, Intel Xeon).", "rev-vdW-DF2 force constants of an adsorbate by finite differences in our DFT code, 3 runs (86 atoms): 477 to 665 s each on 16 vCPUs (AMD EPYC)."]}